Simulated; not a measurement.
{"formula": "Pr5C2Br9", "space_group": "P2_1/c", "property": "electric field gradients and quadrupole couplings", "method": {"name": "r²SCAN+rVV10", "program": "our DFT code", "known_error": "In our tests on 74 crystals, 83 quadrupole couplings of various elements lay typically 10% from the measured ones, and within 25% four times in five, though small ones can be far off."}, "notes": ["The gradients are for atoms at rest. Vzz is the tensor's principal value of largest size. A coupling is the size of eQVzz/h, for the isotope's tabulated quadrupole moment Q (Stone, IAEA, INDC(NDS)-0833, 2021). A site's number counts its element's sites in the structure's order.", "Any hyperfine field from the 4f moments of Pr is left out.", "The remaining notes are on the crystal's structure and ground state.", "Pr is calculated as trivalent, with its 4f electrons held in the core, so their moment and levels are left out. Its PAW file is pslibrary's, regenerated with an added f projector that was set by agreement with VASP.", "The gap of a halide in r²SCAN+rVV10 is typically 25 to 35% too narrow, by our tests."], "caution": "Some of these results are doubtful; see the notes after them.", "structure": {"cell": {"a": 10.128, "b": 18.921, "c": 12.069, "beta": 124.05}, "sites": [["Pr", "4e", 0.1004, 0.2229, 0.229], ["Pr", "4e", 0.114, 0.0204, 0.2399], ["Pr", "4e", 0.1173, 0.6157, 0.1352], ["Pr", "4e", 0.3223, 0.5817, 0.5201], ["Pr", "4e", 0.3415, 0.7308, 0.9095], ["C", "4e", 0.0613, 0.6154, 0.3135], ["C", "4e", 0.1672, 0.6741, 0.3466], ["Br", "4e", 0.0624, 0.6355, 0.8445], ["Br", "4e", 0.1298, 0.2355, 0.4976], ["Br", "4e", 0.152, 0.0546, 0.0018], ["Br", "4e", 0.1809, 0.0284, 0.5125], ["Br", "4e", 0.3474, 0.7293, 0.1741], ["Br", "4e", 0.3737, 0.5879, 0.7874], ["Br", "4e", 0.377, 0.1246, 0.3509], ["Br", "4e", 0.3915, 0.1747, 0.9002], ["Br", "4e", 0.4066, 0.5331, 0.3335]], "relaxed_in": "r²SCAN+rVV10", "starting_structure": "a measured one from the Crystallography Open Database"}, "values": {"sites": {"Pr1": {"Vzz_1e21_V_per_m2": null}, "Pr2": {"Vzz_1e21_V_per_m2": null}, "Pr3": {"Vzz_1e21_V_per_m2": null}, "Pr4": {"Vzz_1e21_V_per_m2": null}, "Pr5": {"Vzz_1e21_V_per_m2": null}, "C1": {"Vzz_1e21_V_per_m2": -1.63, "asymmetry": 0.31}, "C2": {"Vzz_1e21_V_per_m2": -1.56, "asymmetry": 0.39}, "Br1": {"Vzz_1e21_V_per_m2": 4.8, "asymmetry": 0.65, "Vzz_axis": "at 29° to its shortest bond (to Pr)", "isotope": "79Br", "quadrupole_coupling_size_MHz": 35.8, "highest_NQR_line_MHz": 19.1}, "Br2": {"Vzz_1e21_V_per_m2": 12.5, "asymmetry": 0.83, "Vzz_axis": "towards a neighbouring Pr", "isotope": "79Br", "quadrupole_coupling_size_MHz": 93.1, "highest_NQR_line_MHz": 51.7}, "Br3": {"Vzz_1e21_V_per_m2": -5.96, "asymmetry": 0.98, "isotope": "79Br", "quadrupole_coupling_size_MHz": 44.5, "highest_NQR_line_MHz": 25.6}, "Br4": {"Vzz_1e21_V_per_m2": -6.78, "asymmetry": 0.47, "Vzz_axis": "at 74° to its shortest bond (to Pr)", "isotope": "79Br", "quadrupole_coupling_size_MHz": 50.6, "highest_NQR_line_MHz": 26.2}, "Br5": {"Vzz_1e21_V_per_m2": -9.77, "asymmetry": 0.9, "Vzz_axis": "at 79° to its shortest bond (to Pr)", "isotope": "79Br", "quadrupole_coupling_size_MHz": 72.9, "highest_NQR_line_MHz": 41.1}, "Br6": {"Vzz_1e21_V_per_m2": -5.88, "asymmetry": 0.9, "Vzz_axis": "at 77° to its shortest bond (to Pr)", "isotope": "79Br", "quadrupole_coupling_size_MHz": 43.9, "highest_NQR_line_MHz": 24.7}, "Br7": {"Vzz_1e21_V_per_m2": -11.1, "asymmetry": 0.53, "Vzz_axis": "at 74° to its shortest bond (to Pr)", "isotope": "79Br", "quadrupole_coupling_size_MHz": 83.1, "highest_NQR_line_MHz": 43.5}, "Br8": {"Vzz_1e21_V_per_m2": -11.8, "asymmetry": 0.76, "Vzz_axis": "at 83° to its shortest bond (to Pr)", "isotope": "79Br", "quadrupole_coupling_size_MHz": 88.2, "highest_NQR_line_MHz": 48.1}, "Br9": {"Vzz_1e21_V_per_m2": -11.8, "asymmetry": 0.9, "Vzz_axis": "at 78° to its shortest bond (to Pr)", "isotope": "79Br", "quadrupole_coupling_size_MHz": 88.2, "highest_NQR_line_MHz": 49.8}}}, "ground_state": {"method": "r²SCAN+rVV10", "program": "our DFT code", "energy_above_hull_meV_per_atom": 4, "magnetic_order_without_4f_moments": "none"}, "notes_on_the_results": {"notes": ["In 10²¹ V/m², Vzz comes out as +18.7 (asymmetry 0.61) at Pr1, −16.4 (asymmetry 0.65) at Pr2, +10.8 (asymmetry 0.67) at Pr3, −15.3 (asymmetry 0.60) at Pr4 and −15.4 (asymmetry 0.23) at Pr5. That isn't given as a value, since the 4f electrons are frozen as a round shell, which leaves out their own gradient.", "By Löwdin's projections, Br2's p orbital along the axis of Vzz holds 1.73 electrons, and the two across it 1.85 each on average; Br8's p orbital along the axis of Vzz holds 1.89 electrons, and the two across it 1.77 each on average; Br9's p orbital along the axis of Vzz holds 1.89 electrons, and the two across it 1.76 each on average. These counts move charge from anions to cations, so they compare only between sites with like neighbours, and to about 0.03 electron. In our tests an imbalance of under 0.2 electron followed the gradient poorly.", "Where the asymmetry is near 1, Vzz's sign and axis say little."]}, "run_times": {"this_property": ["Our DFT code, r²SCAN+rVV10 single point with electric field gradients (64 atoms, 24 k-points): 67 s on 16 vCPUs (AMD EPYC).", "Our DFT code, r²SCAN+rVV10 single point (64 atoms, 24 k-points): 1.9 min on 16 vCPUs (AMD EPYC).", "Together these used 49 vCPU-minutes."]}}